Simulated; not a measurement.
{"formula": "Al5C3N", "space_group": "P6_3/mmc", "property": "point defect", "of": {"defect": "N vacancy"}, "method": {"name": "r²SCAN supercell at one k-point, searched from several starting structures in PBEsol, corrected for its size, and set against HSE06's band edges", "program": "VASP 6.6.1, with our DFT code for the band edges and the permittivity, and pydefect 0.10.1 for the correction", "known_error": "Seven anion vacancies' levels were 0.6 eV from measured ones on average; formation energies were 0.5 eV off for Schottky and Frenkel pairs, nearly all in halides, and a like calculation of neutral oxygen vacancies was 0.8 eV off."}, "notes": ["Charges from +3 to +1 were calculated, in a supercell of 126 atoms whose images lie 8.8 Å apart. There, at one mean-value k-point, away from Γ, VASP relaxed five defect structures with PBEsol, and then, with r²SCAN, the best at each charge that the defect held. A relaxation stops, often at its first step in the second functional, once it is predicted to gain under 4 meV more in the first or 8 meV in the second, and that gain is counted. One that runs out of steps may have up to 50 meV left. The size correction (after Kumagai and Oba) uses a static permittivity of 14 to 25 by axis.", "Aligned by the mean electrostatic potential, HSE06's valence-band top lies 0.53 eV below r²SCAN's, and its conduction-band bottom 0.05 eV below r²SCAN's, whose gap is 1.84 eV with the supercell's settings. Unless it is said below, a deep level stays put while those edges move, so its depth changes by that edge's shift.", "The remaining notes are on the crystal's structure and ground state.", "A measured crystal that otherwise matches it is reported with a distortion to a lower symmetry, which the calculated one lacks.", "The gap in r²SCAN is typically 20 to 30% too narrow, by our tests."], "caution": "Some of these results are doubtful; see the notes after them.", "structure": {"cell": {"a": 3.328, "c": 20.806}, "sites": [["Al", "2c", "1/3", "2/3", 0.25], ["Al", "4e", 0, 0, 0.1541], ["Al", "4f", "1/3", "2/3", 0.0479], ["C", "2a", 0, 0, 0], ["C", "4f", "1/3", "2/3", 0.14], ["N", "2b", 0, 0, 0.25]], "relaxed_in": "r²SCAN", "starting_structure": "a measured one from the Crystallography Open Database"}, "values": {"host_band_gap_eV": 2.32, "stable_charges": [1, 0], "further_charges_may_be_stable": true, "transition_levels": [{"charges": "+1/0", "above_valence_band_eV": 2.3, "below_conduction_band_eV": 0.02, "kind": "shallow donor"}], "formation_energy_with_fermi_level_at_valence_band_top_eV": {"+1": -0.34, "0": 1.96}, "formation_energy_with_fermi_level_in_mid_gap_eV": 0.81, "growth_for_these_energies": {"favours_the_defect": "most", "chemical_potentials_from_elements_at_0_K_eV": {"N": -3.26}, "in_equilibrium_with": ["the phases into which the crystal would decompose, in its place", "elemental Al", "solid Al₄C₃ from the Materials Project"]}, "opposite_growth": {"chemical_potentials_from_elements_at_0_K_eV": {"N": -2.88}, "in_equilibrium_with": ["the phases into which the crystal would decompose, in its place", "elemental C", "solid AlN from the Materials Project"], "adds_to_formation_energy_eV": 0.39}}, "ground_state": {"method": "r²SCAN", "program": "our DFT code", "energy_above_hull_meV_per_atom": 47, "magnetic_order": "none"}, "notes_on_the_results": {"notes": ["The level (+1/0) is shallow: no supercell had that charge, and a hydrogen-like model with a calculated band mass of 0.36 free-electron masses binds it by roughly 0.017 eV.", "At a charge of +1, its 5 nearest Al (at first 1.92 to 2.00 Å away) move about 0.05 Å outwards.", "These energies put the crystal 47 meV per atom above its competing phases of other formulas, so it is taken as level with them, which narrows the chemical potentials' range or fixes them.", "No run was made at a charge of 0, so a deeper state there isn't ruled out. No run was made at a negative charge, since the search stops where PBEsol shows no level of the defect's own for more electrons, so such a state isn't ruled out.", "N₂ is taken as no richer than at 1000 K and 1 bar, and all else is at 0 K. With the Fermi level less than 0.34 eV above the valence-band top its energy is below zero, so it would form until it had pushed the Fermi level back.", "The remaining notes are on the crystal's structure and ground state.", "The crystal's relaxation began in space group P6_3mc with 18 atoms in the primitive cell, and ended within 0.03 Å of the higher symmetry of space group P6_3/mmc."]}, "run_times": {"this_property": ["Our DFT code, r²SCAN single point (18 atoms, 98 k-points): 6 s on 4 vCPUs (AMD EPYC).", "Our DFT code, HSE06 single point with band energies (18 atoms, 98 k-points, bands at 1 k-point): 44 s on 16 vCPUs (AMD EPYC).", "Our DFT code, r²SCAN single point with band energies (18 atoms, 162 k-points, bands at 4 k-points): 10 s on 4 vCPUs (AMD EPYC).", "Our DFT code, r²SCAN DFPT Γ-point phonons, permittivity and Born charges with their ground state (18 atoms, 128 k-points, further k-points of its own for the field's response): 25 s on 16 vCPUs (AMD EPYC).", "pydefect, finite-size charge corrections, 9 runs: 2 to 4 s each on 4 vCPUs, summing to 28 s.", "Its runs, timed or not, include those on the perfect crystal, and any on an element, but not those behind its hull of competing phases."]}}